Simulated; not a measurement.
{"formula": "LiCa2LaTe4", "space_group": "P2/m", "property": "spin–orbit splittings at the band edges", "method": {"name": "r²SCAN with spin–orbit coupling", "program": "dft", "known_error": "In our tests on 11 semiconductors with no atom heavier than tellurium, r²SCAN's split-off energies were typically 5% under the measured ones (in Carrier and Wei, arXiv:cond-mat/0403409), while its gaps are usually too narrow, and its spin splittings have had only one test against measurement (Sakano et al., arXiv:1205.3005)."}, "notes": ["The bands, and so the gap, were made self-consistent with spin–orbit coupling, with no atom moved.", "The crystal has an inversion, which with time reversal keeps every level twofold, so no band's spins are split.", "The remaining notes are on the crystal's structure and ground state.", "Without spin–orbit coupling, a narrow gap in r²SCAN+rVV10 of a compound of Sb, Te, Hg or Tl can be too wide as well as too narrow.", "With spin–orbit coupling a gap in r²SCAN+rVV10 is usually too narrow, so it needn't be nearer the real one than the gap without."], "values": {"r²SCAN_gap_without_the_coupling_eV": 1.22, "r²SCAN_gap_with_the_coupling_eV": 0.99, "valence_top_at": "Γ", "conduction_bottom_at": "Γ", "valence_spin_splitting_meV": 0, "valence_spin_splitting_coefficient_α_eV_Å": 0, "conduction_spin_splitting_meV": 0, "conduction_spin_splitting_coefficient_α_eV_Å": 0}, "structure": {"cell": {"a": 7.699, "b": 4.524, "c": 7.768, "beta": 109.02}, "sites": [["Li", "1a", 0, 0, 0], ["Ca", "1f", 0, 0.5, 0.5], ["Ca", "1g", 0.5, 0, 0.5], ["La", "1e", 0.5, 0.5, 0], ["Te", "2m", 0.2423, 0, 0.7502], ["Te", "2n", 0.2464, 0.5, 0.2492]], "relaxed_in": "r²SCAN+rVV10", "starting_structure": "a calculated one from the Alexandria database"}, "ground_state": {"method": "r²SCAN+rVV10", "program": "dft", "energy_above_hull_meV_per_atom": 36, "magnetic_order": "none"}, "notes_on_the_results": {"notes": ["Without the coupling, the valence edge at Γ has three levels within 78 meV. With it, the second pair of levels there lies 45 meV lower than the first, and the third 755 meV lower. The closest fit to one threefold level has a split-off energy of 730 meV. That doesn't count as a value, since without the coupling another level lies 609 meV lower, and the coupling here may be strong enough to mingle the two.", "Without the coupling, the conduction edge isn't a threefold level that lies clear of the other bands, so it gets no split-off energy."]}, "run_times": {"this_property": ["r²SCAN single point, 2 runs (8 atoms): 12 s (36 k-points) and 25 s (144 k-points) on 4 vCPUs (Intel Xeon).", "r²SCAN single point with band energies, 2 runs (8 atoms, 36 k-points): 12 s (bands at 5 k-points) and 22 s (bands at 94 k-points) on 4 vCPUs (Intel Xeon).", "r²SCAN+SOC single point with band energies (8 atoms, 36 k-points, with a search for the band edges over many further k-points): 12 s on 16 vCPUs (Intel Xeon).", "Together these used 7.9 vCPU-minutes."]}}